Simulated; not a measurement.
{"formula": "BaPdO3", "space_group": "P6_3mc", "property": "effective masses", "method": {"name": "r²SCAN without spin–orbit coupling or phonons, as the bare bands' conductivity masses, averaged over each edge's carriers at 300 K", "program": "The DFT code and BoltzTraP2 26.3.1"}, "notes": ["A carrier's mass is the harmonic mean over directions.", "The distance to the next band is the least at one k-point, among the states within 0.1 eV of the edge.", "Coordinates of k are in the reciprocal axes of the conventional cell.", "The remaining notes are on the crystal's structure and ground state.", "In our tests on compounds of Rh, Ir, Pd, Pt or Au with oxygen or a halogen, the gap in r²SCAN was typically 30 to 50% narrower than HSE06's, which may itself be too wide."], "caution": "Some of these results are doubtful; see the notes after them.", "values": {"electron_mass_mₑ": 2.0, "electron_masses_by_direction_mₑ": {"in the ab plane": 3.7, "along c": 1.0}, "electron_density_of_states_mass_mₑ": 6.6, "effective_density_of_conduction_states_at_300_K_per_cm3": 4.2e+20, "conduction_bottom_at": "near k = (0.5, 0, 0.38)", "distance_to_the_next_conduction_band_eV": 0.0, "hole_mass_mₑ": 3.8, "hole_masses_by_direction_mₑ": {"in the ab plane": 9.2, "along c": 1.8}, "hole_density_of_states_mass_mₑ": 12, "effective_density_of_valence_states_at_300_K_per_cm3": 1e+21, "valence_top_at": "near k = (0.29, 0, 0)", "distance_to_the_next_valence_band_eV": 0.0}, "structure": {"cell": {"a": 5.72, "c": 5.326}, "sites": [["Ba", "2b", "1/3", "2/3", 0], ["Pd", "2a", 0, 0, 0.1528], ["O", "6c", 0.1525, 0.8475, 0.401]], "relaxed_in": "r²SCAN", "starting_structure": "a calculated one from the Open Quantum Materials Database"}, "ground_state": {"method": "r²SCAN", "program": "dft", "energy_above_hull_meV_per_atom": 16, "magnetic_order": "none"}, "notes_on_the_results": {"notes": ["The gap of these bands, 1.94 eV, is well under HSE06's with spin–orbit coupling, 3.31, so their edges may be other states than the real ones, or have other shapes.", "The remaining notes are on the crystal's structure and ground state.", "The crystal lies 16 meV per atom above another structure of this formula, one built by analogy with a form of BaMnO₃, in space group P6_3cm."], "on_the_method": {"known_error": "We have no test on bands as narrow as its holes', whose masses depend strongly on the functional, and whose real carriers often hop as small polarons."}}, "run_times": {"this_property": ["r²SCAN single point with band energies, 3 runs (10 atoms, 80 k-points): from 8 s (bands at 2 k-points) to 17 s (bands at 147 k-points) on 4 vCPUs (AMD EPYC), summing to 38 s.", "r²SCAN single point with band energies, 4 runs (10 atoms, 80 k-points): from 10 s (bands at 204 k-points) to 24 s (bands at 320 k-points) on 16 vCPUs (AMD EPYC), summing to 67 s.", "BoltzTraP2, band interpolation and Boltzmann transport (10 atoms, 6 bands, 590 irreducible k-points): 34 s on 4 vCPUs (AMD EPYC).", "Together these used 23 vCPU-minutes."]}}